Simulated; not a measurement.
{"formula": "Li6BiSb", "space_group": "R-3m", "property": "spin–orbit splittings at the band edges", "method": {"name": "r²SCAN with spin–orbit coupling", "program": "dft", "known_error": "In our tests on 11 semiconductors with no atom heavier than tellurium, r²SCAN's split-off energies were typically 5% under the measured ones (in Carrier and Wei, arXiv:cond-mat/0403409), while its gaps are usually too narrow, and its spin splittings have had only one test against measurement (Sakano et al., arXiv:1205.3005)."}, "notes": ["The bands, and so the gap, were made self-consistent with spin–orbit coupling, with no atom moved.", "The crystal has an inversion, which with time reversal keeps every level twofold, so no band's spins are split.", "Coordinates of k are in the reciprocal axes of the conventional cell.", "The remaining notes are on the crystal's structure and ground state.", "Without spin–orbit coupling, the gap in r²SCAN of a compound of Pb, Bi or Po can be far wider than the real one, as it is in PbTe and Bi₂Te₃.", "With spin–orbit coupling a gap in r²SCAN is usually too narrow, so it needn't be nearer the real one than the gap without."], "caution": "Some of these results are doubtful; see the notes after them.", "values": {"r²SCAN_gap_without_the_coupling_eV": 0.88, "r²SCAN_gap_with_the_coupling_eV": 0.39, "valence_top_at": "Γ", "conduction_bottom_at": "zone-boundary point k = (0, 0.5, 1)", "valence_spin_splitting_meV": 0, "valence_spin_splitting_coefficient_α_eV_Å": 0, "conduction_spin_splitting_meV": 0, "conduction_spin_splitting_coefficient_α_eV_Å": 0}, "structure": {"cell": {"a": 4.682, "c": 22.943}, "sites": [["Li", "6c", 0, 0, 0.1263], ["Li", "6c", 0, 0, 0.2501], ["Li", "6c", 0, 0, 0.3763], ["Bi", "3a", 0, 0, 0], ["Sb", "3b", 0, 0, 0.5]], "relaxed_in": "r²SCAN", "starting_structure": "a calculated one from the Alexandria database"}, "ground_state": {"method": "r²SCAN", "program": "dft", "energy_above_hull_meV_per_atom": 10, "magnetic_order": "none"}, "notes_on_the_results": {"notes": ["In so narrow a gap the coupling may have inverted the bands, which this calculation doesn't check.", "Without the coupling, the valence edge at Γ has three levels within 44 meV. With it, the second pair of levels there lies 123 meV lower than the first, and the third 1.01 eV lower. The closest fit to one threefold level has a split-off energy of 951 meV. That doesn't count as a value, since without the coupling another level lies 733 meV lower, and the coupling here may be strong enough to mingle the two.", "Without the coupling, the conduction edge isn't a threefold level that lies clear of the other bands, so it gets no split-off energy."]}, "run_times": {"this_property": ["r²SCAN+SOC single point with band energies (8 atoms, 108 k-points, with a search for the band edges over many further k-points): 3 s on 16 vCPUs (Intel Xeon)."]}}